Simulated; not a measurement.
{"step": "HCOOH* → CHOH* + O*", "covered_by": "PhEt*, 2 in the cell, or 1.2 a nm²", "abbreviations": {"PhEt": "ethylbenzene, C8H10"}, "face": "Mo(321)", "about": "Part of a network of reactions for the thermal atomic layer deposition of Mo on itself. The slab was cut from the crystal at rev-vdW-DF2's lattice (a = 3.149 Å), and is 8.2 Å thick, with its lowest 45% of atoms held. It has narrow (110) terraces, between close-packed steps. In rev-vdW-DF2's tests of this slab with Cl, CO and an adatom, a finer k-mesh than the energies' moved an energy of adsorption by up to 0.02 eV (0.9%), a wider cell (where the site was the same) by 0.010 eV (0.5%), and more held layers by 0.007 eV (0.4%), where the percentages are of those energies' mean size.", "method": "Plane-wave PAW DFT in our DFT code. rev-vdW-DF2 made the structures and vibrations, from starts that learned potentials proposed, and r²SCAN+rVV10, optB88-vdW and RPBE are single points on those structures. optB88-vdW is close kin to rev-vdW-DF2, so their agreement shows little. RPBE has no dispersion, so it binds large fragments too weakly, to the slab and to each other. A star marks what is adsorbed. Energies are electronic, with no zero-point energy unless they say so. PET-MAD ran with D3 dispersion. The slab is Mo99, with its lowest 45 atoms held, in a cell of 1.67 nm² by 27.5 Å, with a dipole correction. Its k-mesh is 2×2 shifted for structures and 2×2 shifted for energies, which are extrapolated from a Gaussian smearing of 0.2 eV. Each energy had a search for lower electronic states. rev-vdW-DF2's also tested for a magnet, and the other methods have spin only where it found one. In a bond or a structure the slab's atoms are marked (s) and the layer's (l), and z is from the slab's highest atom under the layer alone. Atoms count as bonded within 1.22 times the sum of their covalent radii plus 0.1 Å, and hollows of different stacking aren't told apart. Wavenumbers are with the slab held still, so by the reduced mass the stretch of a bond to one of its atoms is too low, by up to about half where that atom is much the lighter. The layer is held still too, so the stretch of a heavy atom's bond to one of its light atoms can be several times too low. The layer's copies are spectators, and whatever the equation names is added to them. Every structure has that same count, which stay whole on the slab but are arranged anew, and its energy is taken against the layer alone, as its own search arranged it, which needn't be the lowest way. What is added can squeeze the spectators into the rest of a small cell, which can cost more than on a wide face at this coverage. Only a metal atom that is added, bare or in a complex, may bond to spectators, and not if one of its ligands is their like. Any other bond to one counts as another species, and so as another step. Whether such a layer would form, or last at a process's temperature, isn't tested here. Each reactant and product is at its lowest found, in a cell of its own with the whole layer.", "the_layer_alone_in_rev-vdW-DF2": {"copies_by_their_bonds": {"C to 1 Mo (×2); C to 2 Mo (×4)": 1, "C to 1 Mo (×3); C to 2 Mo (×4); H to 1 Mo": 1}}, "search": "The learned potential PET-MAD began 18 scans and 40 guesses with the bonds half made, tried tops in 64 further arrangements of the spectators, and refined the lowest. DFT tried 3 of its lowest paths, and a lower one may exist. Moves between sites, of the spectators too, are taken to be faster than the step.", "known_errors": ["Against 15 barriers of small molecules on Ru, Rh, Ir and NiAl, derived from measurements (three are those of functionals that match molecular beams, one of them RPBE), the mean absolute error was 0.41 eV (46% of the mean size) in rev-vdW-DF2, 0.50 (55%) in r²SCAN+rVV10, 0.35 (39%) in optB88-vdW and 0.16 (18%) in RPBE. On average rev-vdW-DF2 put the 7 from the gas 0.56 eV (77%) too low, the 5 splittings on the surface 0.29 eV (31%) too low and the 3 recombinations 0.28 eV (22%) too high. In rev-vdW-DF2, 29 differences between them of over 0.2 eV (0.87 on average) were 58% off, and 86% had the right sign. So rev-vdW-DF2 missed our pass mark (0.2 eV and 25%, with differences under 50% off and 85% right in sign). RPBE met it. Trends between faces are barely tested. No measured case had a halogen, a precursor or a large ligand, or was on Mo or a silicide.", "That check is of clean faces. Among spectators only two values were checked, water's binding among O on Ru and CO's barrier to burning among O on Rh (with 0.44 of a layer, against the measured 0.5), and the mean absolute error was 0.18 eV (20% of the mean size) in rev-vdW-DF2, 0.33 (37%) in r²SCAN+rVV10, 0.18 (21%) in optB88-vdW and 0.27 (30%) in RPBE. These are too few for a pass.", "A lower arrangement may exist. A fragment that is no step's reactant has seldom had such a start.", "Of 161 random states and tops on covered faces, a search twice as long from another seed found one lower by over 0.1 eV for 29 (18%), by 1.12 eV at most, and only a higher one for 25. It found one for 1 of the 2 that had none.", "In 14 random cases with no spin in the narrower cells, VASP's r²SCAN+rVV10 gave the saddles' heights over their two ends within 0.008 eV of this program's on average (1.0% of their mean size), and 0.04 eV at worst."], "outcome": "The top is a saddle that was converged on DFT's forces, with a negative curvature along its mode. DFT relaxations from its two sides gave the structures before and after it. Those could stop at 0.05 eV/Å, so either may be a shelf and no true minimum.", "top_above_the_reactants_eV": {"covered": {"rev-vdW-DF2": 0.42, "r²SCAN+rVV10": 0.53, "optB88-vdW": 0.32, "RPBE": 0.41, "range": "0.21 eV, 50% of their mean size (0.21 eV without RPBE)"}, "clean": {"rev-vdW-DF2": 0.4, "r²SCAN+rVV10": 0.44, "optB88-vdW": 0.39, "RPBE": 0.89}}, "top_above_the_free_molecule_eV": {"covered": {"rev-vdW-DF2": -1.41, "r²SCAN+rVV10": -1.61, "optB88-vdW": -1.53, "RPBE": -0.54, "range": "1.07 eV, 84% of their mean size (0.20 eV without RPBE)", "signs": "agree"}, "clean": {"rev-vdW-DF2": -1.36, "r²SCAN+rVV10": -1.6, "optB88-vdW": -1.37, "RPBE": -0.18}}, "top_above_the_products_eV": {"covered": {"rev-vdW-DF2": 1.58, "r²SCAN+rVV10": 1.71, "optB88-vdW": 1.52, "RPBE": 1.67, "range": "0.19 eV, 12% of their mean size (0.19 eV without RPBE)"}, "clean": {"rev-vdW-DF2": 1.51, "r²SCAN+rVV10": 1.57, "optB88-vdW": 1.49, "RPBE": 1.65}}, "reaction_energy_eV": {"covered": {"rev-vdW-DF2": -1.16, "r²SCAN+rVV10": -1.18, "optB88-vdW": -1.2, "RPBE": -1.27, "range": "0.11 eV, 9% of their mean size (0.04 eV without RPBE)", "signs": "agree"}, "clean": {"rev-vdW-DF2": -1.11, "r²SCAN+rVV10": -1.12, "optB88-vdW": -1.1, "RPBE": -0.76}}, "rise_of_the_top_from_the_clean_face_eV": {"rev-vdW-DF2": -0.04, "r²SCAN+rVV10": 0.0, "optB88-vdW": -0.16, "RPBE": -0.36, "range": "0.36 eV, 257% of their mean size (0.16 eV without RPBE)", "signs": "too near zero to tell"}, "rates": {"about": "By transition-state theory, at kT/h over the highest in free energy of the top and the two sides, with no tunnelling, diffusion or count of equivalent paths. Where two fragments meet, a constant is per site, and is to be multiplied by both coverages. The adsorbate's atoms vibrate harmonically on a rigid slab, with imaginary modes and those under 50 cm⁻¹ raised to that, which understates the entropy of what is loosely bound. They leave out the layer's own vibrations and the entropy of its arrangements.", "°C": [200, 300, 400], "forward": {"rev-vdW-DF2_zero_point_change_to_the_top_eV": -0.04, "rev-vdW-DF2_prefactor_over_the_top_at_300_°C_per_s": "7.4e+12", "log10_rate_constant_per_s": {"rev-vdW-DF2": [8.7, 9.5, 10.0], "r²SCAN+rVV10": [7.6, 8.6, 9.3], "optB88-vdW": [9.9, 10.4, 10.8], "RPBE": [8.9, 9.6, 10.1], "range": [2.3, 1.8, 1.5], "range_without_RPBE": [2.3, 1.8, 1.5]}}, "backward": {"rev-vdW-DF2_zero_point_change_to_the_top_eV": 0.03, "rev-vdW-DF2_prefactor_over_the_top_at_300_°C_per_s": "7.7e+12", "log10_rate_constant_per_s": {"rev-vdW-DF2": [-4.3, -1.3, 0.8], "r²SCAN+rVV10": [-5.6, -2.4, -0.1], "optB88-vdW": [-3.6, -0.7, 1.3], "RPBE": [-5.2, -2.0, 0.2], "range": [2.0, 1.7, 1.4], "range_without_RPBE": [2.0, 1.7, 1.4]}}, "from_the_gas": {"about": "Of an ideal gas that is trapped at every collision, and then either leaves or takes this step, on 15 sites a nm². It assumes a free way to where the path begins, which may be a ready hole in the layer, so the real chance may be orders of magnitude lower.", "collisions_per_site_and_s_at_10_Pa": [12000.0, 11000.0, 10000.0], "log10_chance_per_collision_if_the_way_in_is_free": {"rev-vdW-DF2": [0.0, 0.0, 0.0], "r²SCAN+rVV10": [0.0, 0.0, 0.0], "optB88-vdW": [0.0, 0.0, 0.0], "RPBE": [0.0, -0.1, -0.4], "range": [0.0, 0.1, 0.4], "range_without_RPBE": [0.0, 0.0, 0.0]}}}, "in_rev-vdW-DF2": {"apart": {"HCOOH*": "O to 1 Mo (×2); C to 2 Mo", "CHOH*": "C to 2 Mo; O to 1 Mo", "O*": "O to 2 Mo"}, "along_the_path": {"before": {"eV_against_the_top_on_the_structures_mesh": -0.17, "parting_O1–C2_Å": 1.41, "bonded": "O to 2 Mo; C to 1 Mo"}, "top": {"eV_against_the_top_on_the_structures_mesh": 0.0, "parting_O1–C2_Å": 1.78, "bonded": "O to 2 Mo; C to 1 Mo"}, "after": {"eV_against_the_top_on_the_structures_mesh": -1.2, "parting_O1–C2_Å": 2.95, "bonded": "O to 2 Mo; C to 2 Mo"}}, "at_the_top": {"bonds_to_the_slab_Å": {"O1–Mo(s)": [1.95, 2.11], "C2–Mo(s)": [2.12]}, "own_bonds_Å": {"O1–C2": 1.78, "C2–H3": 1.1, "C2–O4": 1.33, "O4–H5": 1.0}, "bader_charge_e": -0.97, "bader_charges_e": {"O1": -0.96, "C2": 0.52, "H3": 0.06, "O4": -1.1, "H5": 0.52}, "work_function_eV": {"the_layer_alone": 3.6, "with_it": 3.84}, "wavenumbers_cm-1": "294i 73 119 206 254 371 444 499 668 1016 1165 1213 1366 2996 3155", "to_the_nearest_spectators_Å": ["O4–H(l) 2.97", "C2–H(l) 3.37"], "structure_Å": "O1 0.00 0.00 1.52; C2 1.17 1.25 2.00; H3 1.50 0.77 2.93; O4 0.56 2.40 2.28; H5 0.37 2.88 1.42; Mo(s) -0.97 -0.82 0.04; Mo(s) 1.44 0.48 0.05; H(l) 2.21 4.22 3.95; H(l) 4.30 2.40 2.48"}}, "notes": ["Some of the clean face's values are from a cell of another width."], "doubts": ["The barrier to getting through the layer from the gas has no estimate here, and may be what limits this step."], "run_times": ["a search for a fragment's layers with the learned potential PET-MAD (225 atoms): 5,498 s on 16 vCPUs (AMD EPYC).", "anneals by molecular dynamics, and relaxations with a learned potential, and not DFT (135 atoms): 91 s on one shared H100.", "relaxations with a learned potential, and not DFT (135 atoms): 1 s on one shared H100.", "rev-vdW-DF2 relaxation of a slab in our DFT code, 4 runs (135 atoms): 321 to 758 s each on 16 vCPUs (AMD EPYC, Intel Xeon).", "rev-vdW-DF2 single point on a slab in our DFT code, with a search for lower electronic states, 3 runs (135 to 140 atoms): 79 to 1,103 s each on 16 vCPUs (AMD EPYC, Intel Xeon).", "a search for a fragment's poses with the learned potential PET-MAD (104 atoms): 499 s on 16 vCPUs (Intel Xeon).", "a search for a step's saddles with the learned potential PET-MAD, 2 runs (104 to 140 atoms): 626 to 1,689 s each on 16 vCPUs (AMD EPYC, Intel Xeon).", "a search for a fragment's poses among spectators with the learned potential PET-MAD (140 atoms): 814 s on 16 vCPUs (Intel Xeon).", "rev-vdW-DF2 search for a saddle and its ends in our DFT code, with the learned potential PET-MAD choosing the steps (140 atoms): 2,715 s on 16 vCPUs (AMD EPYC).", "r²SCAN+rVV10 single point on a slab in our DFT code, with a search for lower electronic states, 2 runs (135 to 140 atoms): 307 to 502 s each on 16 vCPUs (AMD EPYC).", "optB88-vdW single point on a slab in our DFT code, with a search for lower electronic states, 2 runs (135 to 140 atoms): 86 to 126 s each on 16 vCPUs (AMD EPYC, Intel Xeon).", "RPBE single point on a slab in our DFT code, with a search for lower electronic states, 2 runs (135 to 140 atoms): 56 to 60 s each on 16 vCPUs (AMD EPYC).", "rev-vdW-DF2 force constants of an adsorbate by finite differences in our DFT code (140 atoms): 1,255 s on 16 vCPUs (AMD EPYC)."]}